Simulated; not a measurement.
{"formula": "Y3Ti4O12", "space_group": "Pnma", "property": "surface energy and band edges", "of": {"face": "(0 1 0)", "terminations": ["O, with 3 O at 0.18 Å beneath it as cut", "Y3O4, with O at 1.34 Å beneath it as cut"]}, "method": {"name": "r²SCAN+U (U = 1.4 eV on Ti) on a slab", "program": "dft"}, "notes": ["The cut breaks 15.4 Y–O (2.26 to 2.62 Å) and 6.8 Ti–O (1.90 to 2.05 Å) bonds per nm², for the two new faces together.", "The slab's two sides differ, so its energy and stress are their means, and any pair of numbers is in the order of the terminations.", "With a U, the d or f electrons at a face may have several states, and no other was sought.", "The slab is bare and stoichiometric. A learned potential (PET-OMat) chose its cut and starting positions, from which r²SCAN+U relaxed it, with its middle held.", "The remaining notes are on the crystal's structure and ground state.", "r²SCAN+U can choose the wrong magnetic order, or give one to a crystal that really has none.", "A U can give moments to a compound with one d electron that really has none, as it does the metal SrVO₃, and VO₂, whose ions really pair."], "caution": "Some of these results are doubtful; see the notes after them.", "values": {"mean_surface_energy_J_per_m2": null, "ionisation_energy_eV": null, "electron_affinity_eV": null}, "structure": {"cell": {"a": 22.132, "b": 7.454, "c": 5.289}, "sites": [["Y", "4c", 0.0265, 0.25, 0.0476], ["Y", "4c", 0.1713, 0.25, 0.5851], ["Y", "4c", 0.292, 0.25, 0.0592], ["Ti", "8d", 0.0605, 0.5132, 0.5516], ["Ti", "8d", 0.1759, 0.5021, 0.0653], ["O", "4c", 0.0716, 0.25, 0.4525], ["O", "4c", 0.1945, 0.25, 0.1767], ["O", "4c", 0.3178, 0.25, 0.4791], ["O", "4c", 0.4425, 0.25, 0.1839], ["O", "8d", 0.0129, 0.5449, 0.2461], ["O", "8d", 0.1115, 0.07, 0.877], ["O", "8d", 0.1448, 0.5406, 0.3983], ["O", "8d", 0.2344, 0.0511, 0.7913]], "relaxed_in": "r²SCAN+U (U = 1.4 eV on Ti)", "starting_structure": "a guess, made by putting other elements into another crystal's structure, and relaxing or resizing it with learned potentials", "slab": {"atoms": 228, "thickness_A": 22.4, "surface_cell": {"a": 5.29, "b": 22.13, "gamma": 90.0}}}, "ground_state": {"method": "r²SCAN+U", "program": "dft", "energy_above_hull_meV_per_atom": 0, "magnetic_order": "antiferromagnetic", "kind_of_order_is_decided_in_this_method": false}, "notes_on_the_results": {"notes": ["The slab, or the cell that it's set against, may not have kept the crystal's state of spins and orbitals, since the slab has under a quarter of that cell's gap. So its figures are unreliable, and none is given as a value.", "The remaining notes are on the crystal's structure and ground state.", "The magnetic order is undecided, since the lowest states are too close to rank with confidence.", "The gap depends on the order: in r²SCAN+U and on the same k-points, another state, with a net moment of 0.5 μB per formula unit, has a gap that is 0.07 eV narrower."], "on_the_method": {"known_error": "None applies, since it gives no value."}}, "run_times": {"this_property": ["The learned potential PET-OMat, first guess at the structure, which DFT may not use (76 atoms): 19 s on 4 vCPUs (AMD EPYC).", "The learned potential PET-OMat, screening and relaxations of candidate slabs, 6 runs: from 13 s (at most 96 atoms) to 14 min (at most 200 atoms, 6 faces) on 16 vCPUs (AMD EPYC), summing to 25 min.", "r²SCAN+U relaxation in a fixed cell, 6 runs (spin-polarised, cell with vacuum): from 5.7 min (76 atoms, 15 k-points, 8 steps) to 42 min (152 atoms, 5 k-points, 13 steps) on 16 vCPUs, summing to 2.2 h.", "r²SCAN+U relaxation in a fixed cell, 3 runs (spin-polarised, cell with vacuum): from 19 min (228 atoms, 5 k-points, 8 steps) to 3.9 h (228 atoms, 14 k-points, 20 steps) on 32 vCPUs (Intel Xeon), summing to 4.9 h.", "r²SCAN+U single point, 9 runs (spin-polarised): from 75 s (76 atoms, 48 k-points) to 18 min (152 atoms, 12 k-points, cell with vacuum) on 16 vCPUs, summing to 53 min.", "r²SCAN+U single point, 6 runs (spin-polarised, cell with vacuum): from 18 min (228 atoms, 12 k-points) to 58 min (228 atoms, 33 k-points) on 32 vCPUs (Intel Xeon), summing to 3.5 h.", "r²SCAN+U single point with band energies, 3 runs (spin-polarised): from 21 s (76 atoms, 12 k-points, bands at 1 k-point) to 11 min (152 atoms, 24 k-points, bands at 22 k-points, cell with vacuum) on 16 vCPUs (AMD EPYC), summing to 12 min.", "r²SCAN+U single point with band energies, 2 runs (228 atoms, 12 k-points, spin-polarised, cell with vacuum): 20 min (bands at 14 k-points) and 44 min (bands at 13 k-points) on 32 vCPUs (Intel Xeon).", "HSE06 single point with band energies (76 atoms, 8 k-points, bands at 3 k-points, spin-polarised): 3.4 min on 32 vCPUs (Intel Xeon).", "HSE06 single point (76 atoms, 12 k-points, spin-polarised, cell with vacuum): 21 min on 16 vCPUs (Intel Xeon).", "Together these used 370 vCPU-hours.", "These runs were for 4 cuts of its faces together."]}}